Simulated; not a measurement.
{"formula": "FeNb2S6", "space_group": "C2/m", "property": "magnetic moments under pressure", "method": {"name": "r²SCAN+rVV10, from cells of slightly less and more volume with the shape and atoms relaxed, at 0 K", "program": "dft", "known_error": "In our tests of r²SCAN on three strongly magnetic metals, the net moment's fall with pressure was within 12% of the measured one in two of them, but three times too small in YFe₂, and in 29 crystals whose d ln m/d ln V was 1 or more, another meta-GGA found no magnetic order in half, and typically differed by a factor of two in the rest."}, "notes": ["Its molecules, chains or layers are only weakly bound to one another, so the modulus, and any slope per GPa, is rough.", "The remaining notes are on the crystal's structure and ground state.", "Without a U, r²SCAN+rVV10 can turn an insulating sulfide or selenide with moments into a metal, as r²SCAN did GaV₄S₈ in our tests, though most such metals had no gap in HSE06 either.", "r²SCAN+rVV10 can give a metal moments that are too large, or that the real one lacks, and can choose the wrong order."], "caution": "The crystal's structure or ground state is in some doubt; see the notes after the results.", "structure": {"cell": {"a": 12.053, "b": 3.296, "c": 9.877, "beta": 118.19}, "sites": [["Fe", "2a", 0, 0, 0], ["Nb", "4i", 0.3235, 0, 0.7135], ["S", "4i", 0.004, 0, 0.23], ["S", "4i", 0.2107, 0, 0.121], ["S", "4i", 0.3366, 0, 0.458]], "relaxed_in": "r²SCAN+rVV10", "starting_structure": "a calculated one from the Alexandria database"}, "values": {"log_moment_slope_with_log_volume": 0.2, "hydrostatic_bulk_modulus_GPa": 33.6}, "ground_state": {"method": "r²SCAN+rVV10", "program": "dft", "energy_above_hull_meV_per_atom": 75, "magnetic_order": "antiferromagnetic", "kind_of_order_is_decided_in_this_method": false}, "notes_on_the_results": {"notes": ["With 2% less and more volume (steps of 0.02 in ln V), and the shape and atoms relaxed, in the same magnetic order, the pressure changes by +0.75 and −0.60 GPa, which is a bulk modulus of 33.6 GPa. Each 1% of volume changes a by 0.75%, b by 0.11% and c by 0.41%, and the angles too.", "The integral of the spin density's size, which is 0.35 μB per atom, changes by −0.40% when squeezed and by +0.38% when stretched, so d ln m/d ln V is 0.20.", "The remaining notes are on the crystal's structure and ground state.", "The magnetic order is undecided, since the lowest states are too close to rank with confidence."]}, "run_times": {"this_property": ["r²SCAN+rVV10 relaxation in a fixed cell, 9 runs (18 atoms, 260 k-points, spin-polarised): from 27 s (1 step) to 2.6 min (3 steps) on 16 vCPUs, summing to 9.4 min."]}}